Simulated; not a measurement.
{"material": "amorphous P₂O₅ on monolayer MoSe₂", "family": "amorphous insulators on monolayer channels", "design": {"channel": "MoSe2", "host": "P", "guest": null, "share": 0.5, "nitrogen": 0}, "what": "one periodic stack of amorphous P₂O₅ and monolayer MoSe₂, with two interfaces", "formula": "Mo12H8O99P38Se24", "method": "A stack is periodic, with one perfect trigonal prismatic sheet of 12 formula units between the two faces of a film of the insulator. The film was melted and quenched alone by the learned potential PET-MAD, with every mass set to 25 u, and four hydrogens on each face, which extra anions balance (two H₂O in an oxide). Restraints kept it within 21 Å, the anions apart, and each hydrogen on an anion near its face. That potential, with D3's dispersion, laid the sheet on the film and set the stack's height. Then r²SCAN+rVV10 relaxed its atoms for up to about eight steps at Γ, and r²SCAN at one other k-point lined up the sheet and the film's middle by the potentials at their atoms. The insulator's edges are medians over 6 cells of the glass alone, which PET-MAD quenched and r²SCAN relaxed. They are from PBE0 with 1/ε∞ of exact exchange, in one snapshot of PET-MAD's zero-point and 300 K vibrations. The sheet is cut from the 2H crystal, as r²SCAN+rVV10 relaxes that. Its edges are the free sheet's in HSE06, each moved as spin–orbit coupling moves r²SCAN's. The code is our DFT code, but for the crystal, the spin–orbit shifts and the glass's ε∞, which are VASP's.", "check_against_measurements": {"summary": "This method failed its check, against 20 barriers for holes by photoemission on MoS₂ and WS₂ of one or more layers. A change of insulator was 1.31 eV off (root mean square), where 0.5 was allowed and predicting no change gives 1.28. The values were 1.0 eV off, and the worst, one each of TiO₂ and ZnO, 2.5 eV. Three changes of channel on silica were 0.95 eV off, against 0.57. Six conduction edges by internal photoemission were from 0.4 eV too low to 1.4 eV too high. These figures are from before hydrogen was tethered to the anions in the melt. The channel's gap, which the barrier for electrons subtracts, is unchecked, as are the density, the permittivity and the bonds.", "properties": {}}, "caveats": ["The barriers rest on the dipoles of the film's faces, which the potential and the assumed amount of hydrogen set, and the standard errors leave that out. The potential feels no long-range field, and nothing keeps a film unpolarised. So a stack's barriers are for the film's middle, between faces whose own can differ by 2 eV. An insulator that is grown on a sheet may meet it quite differently, and its screening of the sheet's gap isn't included.", "A stack has a gap if r²SCAN gives it over 0.3 eV at its one k-point. The others are averaged in, and the mean is unsound if they are the majority.", "By our own rule, a cell is partly crystallised if its cations' strongest Bragg peak is over half a perfect crystal's. Glassy ones have 0.15 to 0.4 of it, and some lie between.", "The hybrid's gaps of these glasses can miss those of real films by about 2 eV either way. Silica's is 9.9 eV against a measured 8.9 (Afanas'ev and Stesmans, 2000).", "The quick quench leaves defects in some films, such as molecules of water, or silicon with under four anions."], "this_stack": {"electron_barrier_ev": 1.924, "hole_barrier_ev": 5.185, "r2scan_gap_at_one_k_point_ev": 1.992}, "mean_of_all_stacks": {"electron_barrier_ev": 2.018, "hole_barrier_ev": 5.092, "percent_with_a_gap": 81.25}, "partly_crystallised": false, "strongest_bragg_peak_of_the_cations": 0.265, "closest_pair_across_without_hydrogen": {"atoms": "Se–O", "angstrom": 2.98}, "hydrogens_on_no_anion": 0, "oxygens_with_two_or_more_hydrogens": 2, "quench_ps": 14.1, "structure_from_learned_potential": {"lattice_angstrom": [[11.46, 0.0, 0.0], [-5.73, 9.924, 0.0], [0.0, 0.0, 28.171]], "sites_fractional": [["Mo", 0.156, 0.6696, 0.0558], ["Se", 0.8235, 0.3404, 0.9983], ["Se", 0.8214, 0.3368, 0.1142], ["Mo", 0.3226, 0.0027, 0.0554], ["Se", 0.9891, 0.6692, 0.9971], ["Se", 0.9902, 0.6707, 0.1149], ["Mo", 0.1548, 0.1689, 0.0562], ["Se", 0.8222, 0.8361, 0.997], ["Se", 0.8221, 0.836, 0.1144], ["Mo", 0.3222, 0.503, 0.0555], ["Se", 0.9884, 0.1693, 0.9977], ["Se", 0.9882, 0.1694, 0.1149], ["Mo", 0.4899, 0.8366, 0.0555], ["Se", 0.1554, 0.5027, 0.9969], ["Se", 0.1564, 0.5036, 0.1147], ["Mo", 0.4887, 0.3362, 0.0554], ["Se", 0.1557, 0.0036, 0.9969], ["Se", 0.1555, 0.0017, 0.1144], ["Mo", 0.6551, 0.6694, 0.0556], ["Se", 0.3207, 0.3349, 0.9972], ["Se", 0.3223, 0.3366, 0.1143], ["Mo", 0.8221, 0.0029, 0.0559], ["Se", 0.4888, 0.6692, 0.9967], ["Se", 0.4888, 0.6699, 0.1144], ["Mo", 0.6567, 0.1699, 0.0551], ["Se", 0.3226, 0.8357, 0.9968], ["Se", 0.3231, 0.8369, 0.1141], ["Mo", 0.8225, 0.5049, 0.0564], ["Se", 0.4894, 0.1699, 0.9964], ["Se", 0.4905, 0.1695, 0.1133], ["Mo", 0.9892, 0.836, 0.0556], ["Se", 0.6555, 0.5031, 0.997], ["Se", 0.654, 0.5028, 0.1148], ["Mo", 0.9891, 0.3369, 0.0562], ["Se", 0.6569, 0.0031, 0.9964], ["Se", 0.6561, 0.0035, 0.1144], ["O", 0.2527, 0.1258, 0.7803], ["O", 0.2121, 0.6542, 0.6996], ["O", 0.7473, 0.6827, 0.3524], ["O", 0.2928, 0.5071, 0.7413], ["O", 0.9678, 0.3842, 0.8346], ["O", 0.6621, 0.0948, 0.5996], ["O", 0.8355, 0.0886, 0.7558], ["P", 0.8376, 0.7427, 0.54], ["O", 0.0898, 0.4767, 0.3478], ["P", 0.2468, 0.5878, 0.3588], ["O", 0.1066, 0.1486, 0.3988], ["O", 0.4553, 0.499, 0.3186], ["O", 0.5075, 0.8111, 0.3926], ["O", 0.7392, 0.3969, 0.7553], ["P", 0.4984, 0.7711, 0.4956], ["O", 0.7319, 0.4256, 0.3491], ["O", 0.8061, 0.6496, 0.6788], ["P", 0.3028, 0.9805, 0.3261], ["O", 0.7799, 0.9073, 0.6923], ["P", 0.4341, 0.3947, 0.2778], ["O", 0.5533, 0.2362, 0.6037], ["P", 0.1183, 0.0605, 0.3653], ["P", 0.6643, 0.3496, 0.6323], ["O", 0.0277, 0.56, 0.5465], ["P", 0.0435, 0.3955, 0.2999], ["O", 0.7914, 0.8112, 0.273], ["P", 0.0989, 0.5308, 0.8356], ["P", 0.9246, 0.839, 0.7796], ["O", 0.3933, 0.3341, 0.3889], ["O", 0.1142, 0.307, 0.306], ["O", 0.7187, 0.0992, 0.6843], ["P", 0.2272, 0.3789, 0.7063], ["O", 0.2047, 0.5374, 0.8665], ["O", 0.4438, 0.4452, 0.2299], ["P", 0.2403, 0.4446, 0.6039], ["O", 0.1251, 0.4859, 0.6102], ["O", 0.872, 0.9303, 0.8087], ["O", 0.1393, 0.068, 0.8593], ["O", 0.4962, 0.8094, 0.5498], ["O", 0.0211, 0.9025, 0.3739], ["O", 0.4372, 0.0109, 0.3375], ["O", 0.5886, 0.5038, 0.7414], ["O", 0.8245, 0.8498, 0.5188], ["P", 0.5319, 0.804, 0.7786], ["O", 0.612, 0.3873, 0.4657], ["P", 0.2245, 0.6382, 0.4594], ["P", 0.8055, 0.712, 0.2997], ["O", 0.2991, 0.4944, 0.3818], ["O", 0.2278, 0.6585, 0.4035], ["O", 0.5815, 0.8526, 0.8259], ["O", 0.0409, 0.6243, 0.8508], ["P", 0.7374, 0.6309, 0.6336], ["O", 0.1092, 0.1806, 0.2288], ["P", 0.0347, 0.7762, 0.3572], ["O", 0.8214, 0.2467, 0.9056], ["P", 0.638, 0.6211, 0.7786], ["P", 0.9262, 0.2646, 0.8727], ["O", 0.5397, 0.5893, 0.399], ["O", 0.8494, 0.7322, 0.5937], ["O", 0.4821, 0.2595, 0.7536], ["O", 0.4916, 0.0622, 0.5359], ["O", 0.4604, 0.4782, 0.91], ["P", 0.9997, 0.6305, 0.5058], ["O", 0.7505, 0.3673, 0.2612], ["O", 0.7312, 0.5656, 0.277], ["P", 0.7342, 0.9923, 0.713], ["O", 0.0649, 0.1692, 0.7932], ["O", 0.2041, 0.8308, 0.8013], ["O", 0.9784, 0.7469, 0.5216], ["O", 0.5911, 0.9187, 0.7391], ["O", 0.8627, 0.2633, 0.2177], ["P", 0.6924, 0.688, 0.4023], ["O", 0.1239, 0.6958, 0.473], ["P", 0.1989, 0.1769, 0.8236], ["O", 0.2903, 0.4477, 0.6572], ["O", 0.0749, 0.0747, 0.3112], ["O", 0.7731, 0.3117, 0.6467], ["P", 0.4035, 0.7332, 0.5934], ["O", 0.8892, 0.2916, 0.3067], ["P", 0.1136, 0.6131, 0.5973], ["P", 0.2513, 0.6202, 0.7436], ["O", 0.9816, 0.667, 0.391], ["O", 0.3032, 0.0976, 0.6935], ["O", 0.6073, 0.9055, 0.4731], ["O", 0.1315, 0.5595, 0.7815], ["O", 0.9154, 0.2039, 0.6237], ["P", 0.4177, 0.4645, 0.3743], ["O", 0.062, 0.2852, 0.8918], ["O", 0.7577, 0.6321, 0.4365], ["O", 0.7319, 0.2886, 0.5421], ["O", 0.8727, 0.5269, 0.4783], ["P", 0.6099, 0.1683, 0.5593], ["O", 0.259, 0.0707, 0.3581], ["O", 0.3637, 0.5803, 0.5844], ["O", 0.2875, 0.3201, 0.8338], ["O", 0.7333, 0.0494, 0.4009], ["P", 0.781, 0.1765, 0.6339], ["O", 0.0226, 0.9157, 0.7438], ["O", 0.3747, 0.7358, 0.7719], ["O", 0.2974, 0.2634, 0.2913], ["O", 0.1284, 0.8495, 0.887], ["O", 0.0823, 0.2968, 0.7091], ["O", 0.0432, 0.6562, 0.6284], ["P", 0.1004, 0.7821, 0.8375], ["P", 0.9138, 0.0789, 0.7983], ["O", 0.2034, 0.3249, 0.577], ["O", 0.5337, 0.3405, 0.2902], ["O", 0.9608, 0.7744, 0.8223], ["O", 0.5058, 0.6497, 0.4878], ["O", 0.2596, 0.7216, 0.579], ["O", 0.9545, 0.7393, 0.3075], ["O", 0.7298, 0.8274, 0.4163], ["O", 0.7875, 0.7189, 0.7632], ["O", 0.1796, 0.5041, 0.477], ["P", 0.633, 0.914, 0.4145], ["P", 0.6174, 0.3822, 0.7346], ["O", 0.2531, 0.9811, 0.275], ["P", 0.3307, 0.1874, 0.7328], ["O", 0.358, 0.7601, 0.4776], ["P", 0.6925, 0.4222, 0.3002], ["P", 0.1421, 0.2031, 0.279], ["O", 0.0742, 0.4701, 0.2552], ["O", 0.1839, 0.831, 0.3423], ["O", 0.6177, 0.5856, 0.8284], ["O", 0.7283, 0.5923, 0.5229], ["P", 0.779, 0.2413, 0.2637], ["O", 0.865, 0.1288, 0.841], ["O", 0.3352, 0.1484, 0.2056], ["O", 0.3166, 0.3174, 0.7223], ["O", 0.5935, 0.3567, 0.6791], ["O", 0.6602, 0.1119, 0.2701], ["O", 0.5625, 0.6937, 0.7572], ["O", 0.316, 0.6657, 0.3175], ["O", 0.4568, 0.7939, 0.6389], ["O", 0.7314, 0.4873, 0.6096], ["O", 0.6072, 0.6188, 0.6226], ["P", 0.7253, 0.5169, 0.4758], ["H", 0.3103, 0.0522, 0.2515], ["H", 0.9499, 0.3489, 0.2187], ["H", 0.4093, 0.2388, 0.2012], ["H", 0.2552, 0.1574, 0.2044], ["H", 0.5323, 0.5402, 0.8894], ["H", 0.1413, 0.3754, 0.8837], ["H", 0.395, 0.4167, 0.8871], ["H", 0.1429, 0.9433, 0.8821]]}, "structure_after_r2scan": {"lattice_angstrom": [[11.46, 0.0, 0.0], [-5.73, 9.924, 0.0], [0.0, 0.0, 28.171]], "sites_fractional": [["Mo", 0.124, 0.6691, 0.0584], ["Se", 0.7913, 0.3384, 0.9998], ["Se", 0.7904, 0.3364, 0.1172], ["Mo", 0.2903, 0.0018, 0.0579], ["Se", 0.9568, 0.6691, 0.9996], ["Se", 0.9577, 0.6695, 0.1177], ["Mo", 0.124, 0.1689, 0.0585], ["Se", 0.7908, 0.8357, 0.9995], ["Se", 0.7904, 0.8356, 0.1175], ["Mo", 0.2905, 0.5023, 0.0581], ["Se", 0.9568, 0.1686, 0.9997], ["Se", 0.9575, 0.169, 0.1174], ["Mo", 0.4577, 0.8362, 0.0583], ["Se", 0.1236, 0.5023, 0.9991], ["Se", 0.1242, 0.5024, 0.1173], ["Mo", 0.4575, 0.3374, 0.0576], ["Se", 0.1236, 0.0024, 0.9993], ["Se", 0.1248, 0.0024, 0.1175], ["Mo", 0.6236, 0.6691, 0.0584], ["Se", 0.289, 0.3348, 0.9991], ["Se", 0.2909, 0.336, 0.1171], ["Mo", 0.7905, 0.0023, 0.0585], ["Se", 0.4573, 0.6693, 0.9992], ["Se", 0.4569, 0.6691, 0.1173], ["Mo", 0.626, 0.1694, 0.0577], ["Se", 0.2908, 0.8352, 0.9992], ["Se", 0.2908, 0.8359, 0.1172], ["Mo", 0.7901, 0.5034, 0.0588], ["Se", 0.458, 0.1695, 0.9989], ["Se", 0.46, 0.1706, 0.1153], ["Mo", 0.9575, 0.836, 0.0586], ["Se", 0.6248, 0.5036, 0.9991], ["Se", 0.6227, 0.5025, 0.1176], ["Mo", 0.9573, 0.3361, 0.0584], ["Se", 0.6248, 0.0022, 0.9989], ["Se", 0.6244, 0.0028, 0.1174], ["O", 0.2556, 0.122, 0.7764], ["O", 0.2312, 0.654, 0.6941], ["O", 0.7627, 0.6982, 0.3509], ["O", 0.2924, 0.5028, 0.7426], ["O", 0.9797, 0.3866, 0.829], ["O", 0.6667, 0.0978, 0.5986], ["O", 0.8353, 0.089, 0.7555], ["P", 0.8576, 0.7507, 0.539], ["O", 0.1076, 0.4738, 0.3483], ["P", 0.2637, 0.5851, 0.3577], ["O", 0.1148, 0.1249, 0.4049], ["O", 0.4696, 0.4932, 0.3204], ["O", 0.5215, 0.8063, 0.393], ["O", 0.7463, 0.4023, 0.754], ["P", 0.5083, 0.7738, 0.4952], ["O", 0.7089, 0.4315, 0.348], ["O", 0.8143, 0.6512, 0.6777], ["P", 0.3165, 0.9715, 0.3262], ["O", 0.7837, 0.9085, 0.6921], ["P", 0.4289, 0.3914, 0.2758], ["O", 0.5604, 0.241, 0.6018], ["P", 0.131, 0.0442, 0.3695], ["P", 0.671, 0.3527, 0.6314], ["O", 0.0482, 0.5639, 0.5439], ["P", 0.0528, 0.3851, 0.3019], ["O", 0.8086, 0.8265, 0.2717], ["P", 0.1055, 0.5354, 0.8304], ["P", 0.9264, 0.8396, 0.78], ["O", 0.4003, 0.3278, 0.3914], ["O", 0.0996, 0.2785, 0.3128], ["O", 0.7215, 0.0992, 0.6833], ["P", 0.2337, 0.3795, 0.7056], ["O", 0.2188, 0.5469, 0.8577], ["O", 0.4193, 0.4514, 0.2321], ["P", 0.2582, 0.449, 0.604], ["O", 0.1382, 0.4839, 0.6075], ["O", 0.8719, 0.9306, 0.8081], ["O", 0.14, 0.0611, 0.8549], ["O", 0.5053, 0.8142, 0.5492], ["O", 0.0345, 0.8845, 0.3767], ["O", 0.4446, 0.9891, 0.3407], ["O", 0.5936, 0.5072, 0.7392], ["O", 0.8501, 0.8616, 0.5185], ["P", 0.5336, 0.8043, 0.7774], ["O", 0.6236, 0.3944, 0.466], ["P", 0.2378, 0.6392, 0.457], ["P", 0.8165, 0.7221, 0.2971], ["O", 0.317, 0.4958, 0.3829], ["O", 0.2451, 0.6601, 0.4017], ["O", 0.5837, 0.8538, 0.8245], ["O", 0.0423, 0.6227, 0.8476], ["P", 0.7507, 0.6359, 0.6318], ["O", 0.1057, 0.1632, 0.2341], ["P", 0.0433, 0.7623, 0.353], ["O", 0.8336, 0.2671, 0.9022], ["P", 0.6398, 0.6216, 0.7778], ["P", 0.9363, 0.2745, 0.8708], ["O", 0.5567, 0.5829, 0.3996], ["O", 0.8669, 0.7351, 0.5926], ["O", 0.4892, 0.2644, 0.7534], ["O", 0.4998, 0.0667, 0.5342], ["O", 0.442, 0.4774, 0.9088], ["P", 0.0149, 0.6326, 0.504], ["O", 0.769, 0.3867, 0.2633], ["O", 0.733, 0.5765, 0.2748], ["P", 0.7369, 0.9928, 0.7127], ["O", 0.067, 0.1667, 0.79], ["O", 0.2082, 0.8395, 0.8039], ["O", 0.9964, 0.75, 0.5208], ["O", 0.5923, 0.9183, 0.7374], ["O", 0.8608, 0.2595, 0.2209], ["P", 0.7067, 0.6888, 0.4013], ["O", 0.1338, 0.6948, 0.4688], ["P", 0.2015, 0.1722, 0.8205], ["O", 0.3035, 0.4556, 0.6579], ["O", 0.0865, 0.0593, 0.3161], ["O", 0.778, 0.3128, 0.6462], ["P", 0.4173, 0.7392, 0.5938], ["O", 0.8961, 0.3019, 0.3099], ["P", 0.1242, 0.6105, 0.5965], ["P", 0.2564, 0.6206, 0.7408], ["O", 0.9882, 0.6433, 0.3826], ["O", 0.3222, 0.1047, 0.6907], ["O", 0.6178, 0.908, 0.4729], ["O", 0.1314, 0.5691, 0.7755], ["O", 0.919, 0.2033, 0.6231], ["P", 0.431, 0.4587, 0.375], ["O", 0.07, 0.2896, 0.8895], ["O", 0.7794, 0.6354, 0.4337], ["O", 0.7399, 0.2917, 0.5408], ["O", 0.8853, 0.5278, 0.4781], ["P", 0.6169, 0.1727, 0.5581], ["O", 0.2718, 0.0563, 0.3613], ["O", 0.379, 0.5869, 0.5848], ["O", 0.2916, 0.3155, 0.8296], ["O", 0.7456, 0.0466, 0.4003], ["P", 0.7852, 0.1773, 0.6334], ["O", 0.024, 0.915, 0.7439], ["O", 0.3767, 0.7359, 0.7703], ["O", 0.2996, 0.2621, 0.2961], ["O", 0.1207, 0.8363, 0.89], ["O", 0.0887, 0.2963, 0.7054], ["O", 0.0442, 0.6433, 0.627], ["P", 0.1008, 0.7821, 0.8388], ["P", 0.9166, 0.0804, 0.7979], ["O", 0.229, 0.3299, 0.578], ["O", 0.5387, 0.3454, 0.2794], ["O", 0.9613, 0.7743, 0.8225], ["O", 0.5166, 0.6526, 0.4884], ["O", 0.2712, 0.7253, 0.5817], ["O", 0.9624, 0.7407, 0.3041], ["O", 0.7399, 0.8244, 0.4192], ["O", 0.7897, 0.7196, 0.7631], ["O", 0.1942, 0.506, 0.4754], ["P", 0.6468, 0.9114, 0.4145], ["P", 0.6236, 0.3865, 0.7337], ["O", 0.2767, 0.9869, 0.2757], ["P", 0.3394, 0.1888, 0.7311], ["O", 0.3681, 0.7621, 0.477], ["P", 0.6904, 0.4313, 0.2972], ["P", 0.1424, 0.1878, 0.2837], ["O", 0.0943, 0.453, 0.2562], ["O", 0.1909, 0.8188, 0.337], ["O", 0.6167, 0.5825, 0.8271], ["O", 0.7458, 0.6028, 0.5208], ["P", 0.7851, 0.2529, 0.2671], ["O", 0.8722, 0.1336, 0.8404], ["O", 0.3517, 0.17, 0.2166], ["O", 0.3227, 0.3173, 0.7204], ["O", 0.5996, 0.3596, 0.678], ["O", 0.6604, 0.1312, 0.2766], ["O", 0.5642, 0.694, 0.756], ["O", 0.3339, 0.6615, 0.3164], ["O", 0.4769, 0.8031, 0.6383], ["O", 0.7396, 0.4899, 0.6083], ["O", 0.6237, 0.6294, 0.6193], ["P", 0.7404, 0.5227, 0.4746], ["H", 0.3254, 0.0638, 0.2516], ["H", 0.9533, 0.3365, 0.2184], ["H", 0.413, 0.1937, 0.1897], ["H", 0.2688, 0.1621, 0.204], ["H", 0.5203, 0.5436, 0.8918], ["H", 0.1528, 0.3768, 0.8829], ["H", 0.3905, 0.414, 0.8839], ["H", 0.14, 0.9308, 0.8891]]}, "definitions": "The barrier for holes is the channel's valence edge less the insulator's, and that for electrons is the insulator's conduction edge less the channel's. By our own rule, the glass's valence edge passes over one filled level for every 20 anions, which in oxides usually puts it 0.2 to 0.7 eV under the highest, and with nitrogen can put it further. Its conduction edge passes over up to as many empty levels that are spread over fewer than ten atoms.", "run_times": ["r²SCAN and HSE06 on the channel in our DFT code, 2 runs (3 to 12 atoms): 10 to 58 s each on 16 vCPUs (AMD EPYC).", "melt, quench and vibrations of the glass with PET-MAD, 6 runs (112 atoms): 2,227 to 4,585 s each on 4 vCPUs (AMD EPYC).", "r²SCAN relaxation of the glass in our DFT code, 6 runs (112 atoms): 419 to 1,302 s each on 16 vCPUs (AMD EPYC, Intel Xeon).", "levels of the glass in our DFT code, once with HSE06 and twice with dielectric-dependent PBE0, 6 runs (112 atoms): 231 to 445 s each on 16 vCPUs (AMD EPYC, Intel Xeon).", "melt and quench of the film with PET-MAD, 16 runs (145 atoms): 1,246 to 2,628 s each on 4 vCPUs (AMD EPYC, Intel Xeon).", "relaxation of the sheet on the film with PET-MAD and D3, 16 runs (181 atoms): 330 to 642 s each on 4 vCPUs (AMD EPYC, Intel Xeon).", "r²SCAN+rVV10 relaxation of the stack in our DFT code, 16 runs (181 atoms): 85 to 397 s each on 16 vCPUs (AMD EPYC, Intel Xeon)."]}